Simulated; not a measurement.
{"formula": "BaLaAgTe3", "space_group": "Cmcm", "property": "orbital make-up of the electronic states", "method": {"name": "r²SCAN+rVV10, with Löwdin's projections of the states", "program": "our DFT code", "known_error": "In our tests on 61 crystals, our DFT code and VASP agreed within 0.05 eV on a centre and 1 point on a share nine times in ten, but another choice of orbitals often changes a share by 10 to 60% of itself, and typically moves a centre by 0.1 eV, or by 0.3 for an early metal's d and 0.7 for a metal's p."}, "notes": ["Our DFT code projects the states on free atoms' orbitals, made orthogonal by Löwdin's method, and our own script averages over energy, so counts and shares are approximate.", "A shell's centre is the mean energy of the middle 80% of its filled states, over all its element's atoms, and its marks are the means around their 10% and 90% points. Its count includes its share of the bonds, so a formally empty shell has one too.", "Energies are from the valence-band top, and states are counted down to −12 eV, or −17 for Ba 5p, La 5d, Te 5s and Te 5p. A shell may have gaps between its marks, so its centre is a mean and needn't be a level. Weight in a distant band can pull a mark far out, and the centre too.", "The shares of the highest filled and the lowest empty state are means over any states that are degenerate with them. Those within 0.3 eV can differ, since a flatter band nearby can outweigh that state.", "The rest of the states lies in shells that aren't named, such as most elements' outer s, or in no orbital, as between the atoms. Most metals' empty p shells aren't projected on, so their neighbours' counts and shares take in part of that weight.", "The empty d shell of Ba is projected on for the shares, and not for the counts.", "The d shells of Ba and La are wide enough to take in part of the neighbours' states, so their weight in the filled states can be too high.", "The f shell of La is empty in the free atom, so its count is mixed in from other states, and its weight in the filled states depends much on the projection.", "These states are calculated without spin–orbit coupling, which would split Ba 5p and Te 5p.", "The remaining notes are on the crystal's structure and ground state.", "r²SCAN+rVV10 puts Cu's and Ag's filled d levels too high, so such a compound's gap is typically 0.6 to 1.1 eV too narrow, and can close.", "With spin–orbit coupling a gap in r²SCAN+rVV10 is usually too narrow, so it needn't be nearer the real one than the gap without."], "values": {"filled_shells": {"Ag 4d": {"electrons_per_atom": 9.9, "centre_eV": -4.04, "lower_mark_eV": -4.4, "upper_mark_eV": -2.4}, "Ba 5p": {"electrons_per_atom": 6.0, "centre_eV": -13.29, "lower_mark_eV": -13.4, "upper_mark_eV": -12.9}, "La 5d": {"electrons_per_atom": 1.9, "centre_eV": null, "lower_mark_eV": null, "upper_mark_eV": -1.0}, "La 4f": {"electrons_per_atom": 0.2, "centre_eV": -1.06, "lower_mark_eV": -3.6, "upper_mark_eV": -0.3}, "Te 5s": {"electrons_per_atom": 1.8, "centre_eV": -10.34, "lower_mark_eV": -11.0, "upper_mark_eV": -9.1}, "Te 5p": {"electrons_per_atom": 4.9, "centre_eV": -1.86, "lower_mark_eV": -3.9, "upper_mark_eV": -0.6}}, "shares_within_0.3_eV_of_the_valence_band_top_percent": {"Te 5p": 78, "Ag 4d": 9, "La 4f": 6, "La 5d": 3, "Ba 5d": 2, "the rest": 2}, "shares_within_0.3_eV_of_the_conduction_band_bottom_percent": {"La 5d": 54, "Ba 5d": 29, "Te 5p": 6, "La 4f": 2, "Ag 4d": 2, "the rest": 6}, "shares_of_the_highest_filled_state_percent": {"Te 5p": 82, "Ag 4d": 9, "La 4f": 7, "the rest": 2}, "shares_of_the_lowest_empty_state_percent": {"La 5d": 55, "Ba 5d": 31, "Te 5p": 5, "Ag 4d": 2, "the rest": 6}}, "structure": {"cell": {"a": 4.611, "b": 15.068, "c": 11.797}, "sites": [["Ag", "4c", 0, 0.4708, 0.25], ["Ba", "4c", 0, 0.7529, 0.25], ["La", "4a", 0, 0, 0], ["Te", "4c", 0, 0.0816, 0.25], ["Te", "8f", 0, 0.357, 0.0612]], "relaxed_in": "r²SCAN+rVV10", "starting_structure": "a calculated one from the Alexandria database"}, "ground_state": {"method": "r²SCAN+rVV10", "program": "our DFT code", "energy_above_hull_meV_per_atom": 0, "magnetic_order": "none"}, "notes_on_the_results": {"notes": ["Part of La 5d lies far down, among the s bands, which pull its lower mark down to −8.9 eV, and can pull its centre too, which comes out at −2.62 eV, so neither is given as a value.", "The highest energy at which Ba 5p holds most of the states is −13.13 eV, and the next band begins 2.00 eV above that."]}, "run_times": {"this_property": ["Our DFT code, r²SCAN+rVV10 single point with density of states, 2 runs (12 atoms, 108 k-points, 845-point k-mesh for the density of states): 41 to 44 s each on 16 vCPUs (AMD EPYC).", "Of these, the runs added for the analysis of the shells (methods run: r²SCAN+rVV10) used 12 vCPU-minutes.", "Of these, the runs added for the analysis of the band edges (methods run: r²SCAN+rVV10) used 11 vCPU-minutes.", "A calculation may also rest on runs that weren't added for it."]}}